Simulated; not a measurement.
{"material": "amorphous SiO₂/largely crystalline HfO₂ with an oxide layer of 75% Sc and 25% La", "family": "dipole layers between amorphous silica and largely crystalline hafnia", "design": {"dopant": "La", "codopant": "Sc", "share": 75}, "added_cations_1e14_per_cm2": {"La": 1.81, "Sc": 5.44}, "method": "Learned potentials made this structure. NEP89 quenched the two films, and PET-MAD relaxed them, and then, with every mass set to 25 u, melted the middle of the stack at 5000 K, held it at 3200 K for 4.5 ps, cooled it to 1400 K in 9 ps and then to 100 K, and relaxed it. r²SCAN at 500 eV (PAW, Γ point, dipole correction) then relaxed it for up to 12 steps, towards 0.12 eV/Å. Atoms tagged 0 stayed where the potentials put them, and those tagged 2 moved as one body. The undoped stacks' and crystalline oxides' values were calculated beforehand in the DFT code, with the same PAW files. A threshold shift is the vacuum step of a blank, which is the same stack with a layer of HfO₂, less this stack's.", "check_against_measurements": "This method missed its check: for six elements, differences between mean shifts were 0.32 V off, where 0.25 was allowed and predicting no change gives 0.44. That supports a large change's direction, and not its size. The other quantities are unchecked. Measured with Sc alone, in other stacks: −0.05 V for a whole film of its oxide, with fixed charge taken out (Adachi et al., ECS Transactions 11(4), 157, 2007).", "limits": "There is no silicon channel, gate metal or fixed charge, and the layer was put at the interface by hand. The potentials have no explicit long-range electrostatics. PET-MAD's energies favour large dipoles more than r²SCAN's do, so it probably exaggerates differences between layers. The slab's free faces can set its gap. The melt's height is fixed by an assumed volume for each oxide, which the added thickness mostly repeats.", "note": "This is one small glass. Its step scatters from glass to glass by 0.6 to 1.2 V, depending on the layer, so only the mean of many is a prediction. A state's shares are as the DFT code divides it among the atoms, and another division would give other shares.", "zero_of_the_shifts": "The blank only adds HfO₂ to HfO₂, which should shift nothing, yet its vacuum step lies 0.26 ± 0.05 V from that of the stack with no layer, for an unknown cause. So the zero of these shifts is unsure by about that much, and those from the blank were mostly more negative than the measured ones.", "threshold_shift_of_all_cells_V": {"mean": -0.344, "standard_error": 0.061, "cells": 128, "mean_from_the_stack_with_no_layer": -0.079}, "r2SCAN": {"vacuum_step_hafnia_less_silica_eV": -0.667, "slab_gap_eV": 3.987, "highest_filled_state_shares": {"O": 0.95, "Si": 0.0, "Hf": 0.05, "Sc": 0.0, "La": 0.0}, "lowest_empty_state_shares": {"O": 0.32, "Si": 0.01, "Hf": 0.21, "Sc": 0.46, "La": 0.01}, "threshold_shift_V": -0.794, "largest_force_left_eV_per_angstrom": 0.088, "dopants": {"La": {"effective_coordination_number": 5.09, "oxygen_bond_angstrom": 2.364, "share_of_its_oxygens_on_Si": 0.36, "share_of_its_oxygens_on_Hf": 0.64}, "Sc": {"effective_coordination_number": 4.63, "oxygen_bond_angstrom": 2.067, "share_of_its_oxygens_on_Si": 0.42, "share_of_its_oxygens_on_Hf": 0.75}}, "Si_O_Si_bridges": 40, "oxygens_on_one_Si": 16, "O_O_bonds": 0}, "structure_from_the_learned_potentials": {"cell_angstrom": [10.5, 10.5, 29.0], "elements": "O Si O O O O O O O O O O O Si Si Si O O Si Si O O O O Si Si O Si Si O Si O Si O O O O Si O Si Si O O O Si O O O O O Si O O O O O O O Si O Si O Si O O Si Si Si Si O O O Hf O O Hf Hf O O O O O O O O O O O O Hf O O O Hf O Hf O O O O O O Hf O Hf O O Hf Hf Hf O O Hf O O O Hf Hf O O O O Hf O Hf Hf O Hf O Hf O Hf O O Hf Hf O O O Hf O O O Hf O Sc O O O O Sc Sc Sc O O Sc O O O O O Sc La La", "tags": "01100111000100001100110111110001100100111000001010010110000111100011001111121122222111212221111211212221112211212222112211212122112221122211121211111111111111111111", "positions_angstrom": [[9.02, 7.674, 6.147], [0.735, 1.191, 14.156], [0.945, 7.44, 10.688], [6.569, 7.898, 8.757], [5.704, 0.952, 7.798], [10.259, 9.102, 12.17], [2.421, 6.908, 15.288], [2.608, 1.592, 10.012], [7.184, 9.766, 6.209], [5.627, 4.313, 5.581], [6.888, 3.154, 7.466], [1.132, 3.029, 11.563], [9.786, 10.264, 6.106], [10.114, 6.482, 6.485], [3.222, 9.884, 6.427], [6.782, 3.162, 5.837], [7.648, 9.26, 12.729], [5.199, 7.643, 15.573], [4.653, 4.762, 6.846], [9.652, 3.538, 6.121], [4.293, 4.558, 11.547], [8.567, 7.04, 13.107], [3.261, 10.345, 7.979], [5.502, 2.641, 9.912], [8.188, 4.673, 16.383], [2.082, 6.588, 9.951], [1.713, 9.829, 10.241], [8.824, 8.324, 12.099], [9.175, 4.836, 8.743], [6.327, 1.685, 5.347], [5.993, 0.391, 6.275], [7.034, 10.151, 10.106], [1.222, 8.841, 11.458], [0.166, 2.249, 5.98], [3.303, 5.57, 6.422], [0.294, 5.268, 12.465], [5.41, 5.811, 7.812], [2.508, 6.942, 6.839], [5.935, 6.194, 10.572], [5.026, 3.147, 11.413], [7.698, 8.872, 9.429], [2.224, 7.022, 8.432], [3.272, 8.268, 6.347], [9.987, 6.098, 8.077], [8.67, 9.215, 6.637], [1.891, 0.118, 5.806], [8.49, 7.982, 10.557], [4.352, 3.371, 7.683], [6.176, 2.738, 12.432], [10.084, 5.055, 5.675], [0.534, 0.724, 6.509], [9.728, 4.343, 10.181], [1.067, 7.062, 6.128], [2.315, 8.68, 12.637], [4.859, 6.838, 12.957], [8.748, 9.251, 8.259], [8.274, 3.358, 5.266], [9.363, 3.619, 7.705], [5.638, 2.512, 8.272], [3.798, 2.143, 12.111], [4.633, 6.148, 11.51], [7.284, 4.285, 19.865], [0.549, 4.468, 11.112], [4.597, 10.316, 5.707], [0.81, 0.624, 8.139], [6.348, 6.304, 9.012], [2.224, 1.884, 11.587], [1.286, 3.25, 16.294], [2.168, 0.381, 9.028], [7.698, 5.417, 9.007], [0.243, 3.602, 20.0], [1.71, 5.038, 10.119], [3.43, 8.134, 14.186], [9.773, 1.785, 13.88], [9.297, 5.233, 17.471], [1.986, 0.758, 23.302], [1.755, 10.077, 16.877], [0.487, 6.113, 19.259], [3.736, 7.157, 23.733], [3.735, 9.964, 23.674], [7.234, 9.966, 23.682], [7.237, 1.907, 23.732], [3.736, 4.714, 23.679], [5.071, 3.972, 17.92], [10.106, 7.354, 15.547], [8.563, 8.282, 17.806], [8.976, 4.761, 21.726], [3.36, 9.692, 15.574], [8.985, 7.482, 21.918], [8.985, 0.76, 23.304], [5.484, 10.009, 21.72], [5.738, 9.406, 17.586], [3.4, 6.016, 20.08], [5.437, 9.727, 19.595], [0.333, 8.64, 20.1], [1.986, 6.009, 23.306], [10.205, 10.291, 17.679], [5.296, 1.101, 19.248], [8.975, 10.01, 21.72], [0.06, 2.528, 17.007], [7.234, 4.717, 23.687], [5.485, 4.761, 21.725], [5.487, 0.759, 23.306], [4.636, 4.066, 14.71], [4.107, 2.152, 18.124], [3.71, 8.756, 19.991], [3.736, 1.905, 23.732], [0.237, 3.345, 22.206], [2.06, 4.529, 19.479], [2.109, 7.548, 19.526], [1.984, 4.756, 21.724], [2.418, 3.412, 17.466], [3.738, 8.595, 22.203], [1.987, 2.23, 21.914], [5.486, 7.482, 21.921], [1.983, 10.005, 21.719], [6.745, 7.616, 17.193], [0.675, 6.389, 16.97], [0.234, 9.964, 23.672], [0.237, 7.157, 23.732], [8.376, 0.795, 19.289], [2.637, 0.734, 18.087], [0.236, 8.594, 22.202], [8.329, 0.659, 16.034], [7.236, 3.35, 22.209], [9.096, 9.468, 19.457], [7.237, 7.158, 23.734], [3.737, 3.346, 22.206], [7.213, 8.812, 20.063], [8.972, 1.584, 17.624], [0.238, 1.906, 23.731], [8.985, 6.011, 23.309], [5.488, 2.232, 21.92], [5.17, 9.38, 13.698], [5.38, 4.983, 19.602], [5.487, 6.01, 23.31], [8.986, 2.234, 21.918], [0.235, 4.715, 23.677], [7.025, 5.796, 16.27], [5.454, 10.118, 15.659], [1.752, 2.248, 15.034], [1.986, 7.479, 21.916], [3.697, 3.392, 19.996], [7.236, 8.599, 22.206], [3.476, 6.906, 10.7], [4.572, 2.313, 14.352], [0.605, 10.362, 15.122], [5.686, 6.649, 18.55], [7.789, 3.117, 16.745], [8.69, 4.413, 14.832], [9.251, 4.883, 19.649], [9.275, 9.257, 16.036], [9.933, 5.833, 14.072], [2.441, 5.917, 17.896], [1.548, 8.27, 17.664], [8.044, 2.222, 14.738], [0.897, 4.736, 15.739], [1.644, 0.914, 12.782], [4.669, 1.448, 16.267], [6.319, 1.12, 14.38], [7.357, 8.811, 15.472], [6.602, 7.806, 13.883], [4.205, 5.533, 16.305], [6.122, 0.287, 11.993]]}, "structure_after_r2SCAN": {"cell_angstrom": [10.5, 10.5, 29.0], "elements": "O Si O O O O O O O O O O O Si Si Si O O Si Si O O O O Si Si O Si Si O Si O Si O O O O Si O Si Si O O O Si O O O O O Si O O O O O O O Si O Si O Si O O Si Si Si Si O O O Hf O O Hf Hf O O O O O O O O O O O O Hf O O O Hf O Hf O O O O O O Hf O Hf O O Hf Hf Hf O O Hf O O O Hf Hf O O O O Hf O Hf Hf O Hf O Hf O Hf O O Hf Hf O O O Hf O O O Hf O Sc O O O O Sc Sc Sc O O Sc O O O O O Sc La La", "tags": "01100111000100001100110111110001100100111000001010010110000111100011001111121122222111212221111211212221112211212222112211212122112221122211121211111111111111111111", "positions_angstrom": [[9.02, 7.674, 6.147], [0.863, 1.27, 14.031], [0.966, 7.459, 10.678], [6.569, 7.898, 8.757], [5.704, 0.952, 7.798], [10.305, 9.168, 12.12], [2.529, 7.0, 15.208], [2.661, 1.612, 9.947], [7.184, 9.766, 6.209], [5.627, 4.313, 5.581], [6.888, 3.154, 7.466], [1.194, 3.036, 11.506], [9.786, 10.264, 6.106], [10.114, 6.482, 6.485], [3.222, 9.884, 6.427], [6.782, 3.162, 5.837], [7.721, 9.303, 12.627], [5.343, 7.747, 15.456], [4.653, 4.762, 6.846], [9.652, 3.538, 6.121], [4.274, 4.596, 11.494], [8.654, 7.078, 13.027], [3.261, 10.345, 7.979], [5.541, 2.667, 9.899], [8.342, 4.755, 16.233], [2.102, 6.602, 9.948], [1.751, 9.838, 10.222], [8.892, 8.359, 12.029], [9.175, 4.836, 8.743], [6.327, 1.685, 5.347], [5.993, 0.391, 6.275], [7.036, 10.165, 10.041], [1.263, 8.862, 11.436], [0.166, 2.249, 5.98], [3.303, 5.57, 6.422], [0.43, 5.308, 12.389], [5.41, 5.811, 7.812], [2.508, 6.942, 6.839], [5.953, 6.208, 10.572], [5.067, 3.216, 11.384], [7.7, 8.868, 9.414], [2.224, 7.022, 8.432], [3.272, 8.268, 6.347], [9.987, 6.098, 8.077], [8.67, 9.215, 6.637], [1.891, 0.118, 5.806], [8.538, 7.986, 10.503], [4.352, 3.371, 7.683], [6.226, 2.857, 12.399], [10.084, 5.055, 5.675], [0.534, 0.724, 6.509], [9.756, 4.344, 10.172], [1.067, 7.062, 6.128], [2.363, 8.71, 12.596], [4.898, 6.871, 12.929], [8.748, 9.251, 8.259], [8.274, 3.358, 5.266], [9.363, 3.619, 7.705], [5.638, 2.512, 8.272], [3.868, 2.18, 12.044], [4.642, 6.177, 11.495], [7.501, 4.378, 19.635], [0.61, 4.469, 11.058], [4.597, 10.316, 5.707], [0.81, 0.624, 8.139], [6.348, 6.304, 9.012], [2.304, 1.912, 11.518], [1.451, 3.351, 16.101], [2.168, 0.381, 9.028], [7.698, 5.417, 9.007], [0.444, 3.659, 19.783], [1.746, 5.045, 10.047], [3.533, 8.226, 14.115], [9.912, 1.865, 13.724], [9.459, 5.345, 17.284], [2.204, 0.788, 23.088], [1.893, 10.202, 16.768], [0.686, 6.182, 19.077], [3.953, 7.187, 23.52], [3.953, 9.994, 23.461], [7.452, 9.996, 23.469], [7.455, 1.938, 23.519], [3.954, 4.745, 23.466], [5.258, 4.053, 17.737], [10.279, 7.47, 15.362], [8.796, 8.353, 17.613], [9.194, 4.791, 21.512], [3.497, 9.786, 15.47], [9.203, 7.513, 21.705], [9.203, 0.791, 23.091], [5.702, 10.039, 21.507], [5.967, 9.484, 17.412], [3.62, 6.072, 19.888], [5.649, 9.795, 19.412], [0.535, 8.695, 19.9], [2.204, 6.039, 23.093], [10.38, 10.395, 17.542], [5.478, 1.164, 19.068], [9.193, 10.04, 21.507], [0.232, 2.607, 16.805], [7.452, 4.747, 23.474], [5.703, 4.791, 21.512], [5.705, 0.79, 23.092], [4.665, 4.146, 14.551], [4.279, 2.23, 17.978], [3.933, 8.814, 19.776], [3.954, 1.935, 23.519], [0.455, 3.376, 21.993], [2.253, 4.601, 19.285], [2.322, 7.62, 19.344], [2.201, 4.787, 21.51], [2.606, 3.515, 17.248], [3.956, 8.625, 21.99], [2.205, 2.26, 21.701], [5.704, 7.512, 21.707], [2.201, 10.036, 21.506], [6.967, 7.701, 17.044], [0.88, 6.524, 16.782], [0.452, 9.995, 23.458], [0.455, 7.187, 23.519], [8.53, 0.86, 19.126], [2.784, 0.852, 17.967], [0.454, 8.624, 21.989], [8.499, 0.751, 15.905], [7.454, 3.381, 21.996], [9.301, 9.55, 19.276], [7.455, 7.189, 23.521], [3.955, 3.376, 21.992], [7.425, 8.85, 19.849], [9.148, 1.68, 17.488], [0.456, 1.936, 23.518], [9.202, 6.041, 23.096], [5.706, 2.263, 21.707], [5.275, 9.448, 13.571], [5.59, 5.057, 19.411], [5.705, 6.04, 23.097], [9.204, 2.264, 21.705], [0.453, 4.745, 23.464], [7.184, 5.884, 16.063], [5.6, 10.198, 15.526], [1.91, 2.347, 14.837], [2.204, 7.51, 21.703], [3.886, 3.444, 19.795], [7.453, 8.63, 21.993], [3.494, 6.944, 10.685], [4.675, 2.388, 14.25], [0.746, 10.461, 15.007], [5.898, 6.721, 18.374], [7.95, 3.205, 16.62], [8.836, 4.456, 14.687], [9.474, 4.98, 19.459], [9.443, 9.352, 15.857], [10.065, 5.897, 13.979], [2.629, 6.018, 17.731], [1.743, 8.378, 17.502], [8.196, 2.296, 14.614], [1.04, 4.836, 15.571], [1.745, 0.905, 12.669], [4.811, 1.52, 16.129], [6.472, 1.19, 14.276], [7.525, 8.879, 15.31], [6.703, 7.847, 13.782], [4.393, 5.618, 16.166], [6.225, 0.381, 11.926]]}, "run_times": ["melt and quench of 2 cells with the learned potential PET-MAD, 64 runs (164 atoms): 1,986 to 5,424 s each on 4 vCPUs (AMD EPYC, Intel Xeon).", "r²SCAN relaxation, 128 runs (164 atoms): 110 to 802 s each on 16 vCPUs (AMD EPYC, Intel Xeon).", "HSE06 single point, 4 runs (164 atoms): 373 to 626 s each on 16 vCPUs (AMD EPYC, Intel Xeon)."]}